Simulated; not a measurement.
{"formula": "ZnSbF7", "space_group": "Imma", "property": "orbital make-up of the electronic states", "method": {"name": "r²SCAN, with Löwdin's projections of the states", "program": "our DFT code", "known_error": "In our tests on 61 crystals, our DFT code and VASP agreed within 0.05 eV on a centre and 1 point on a share nine times in ten, but another choice of orbitals often changes a share by 10 to 60% of itself, and typically moves a centre by 0.1 eV, or by 0.3 for an early metal's d and 0.7 for a metal's p."}, "notes": ["Our DFT code projects the states on free atoms' orbitals, made orthogonal by Löwdin's method, and our own script averages over energy, so counts and shares are approximate.", "A shell's centre is the mean energy of the middle 80% of its filled states, over all its element's atoms, and its marks are the means around their 10% and 90% points. Its count includes its share of the bonds, so a formally empty shell has one too.", "What a shell has below the lowest energy that is counted, as in the 2s bands of N, O and F, is left out, so its count can be short.", "In our tests against measurement (in arXiv:1505.05245 and arXiv:2007.11150), r²SCAN put the d states of Zn and Cd 1.6 to 3.2 eV too high.", "Energies are from the valence-band top, and states are counted down to −12 eV, or −17 for Zn 3d and Sb 5s. A shell may have gaps between its marks, so its centre is a mean and needn't be a level. Weight in a distant band can pull a mark far out, and the centre too.", "The shares of the highest filled and the lowest empty state are means over any states that are degenerate with them. Those within 0.3 eV can differ, since a flatter band nearby can outweigh that state.", "The rest of the states lies in shells that aren't named, such as most elements' outer s, or in no orbital, as between the atoms. Most metals' empty p shells aren't projected on, so their neighbours' counts and shares take in part of that weight.", "These states are calculated without spin–orbit coupling, which would split Sb 5p.", "The remaining notes are on the crystal's structure and ground state.", "The gap of a halide in r²SCAN is typically 25 to 35% too narrow, by our tests."], "structure": {"cell": {"a": 7.205, "b": 11.251, "c": 7.011}, "sites": [["Zn", "4c", 0.25, 0.25, 0.25], ["Sb", "4a", 0, 0, 0], ["F", "4e", 0, 0.25, 0.3286], ["F", "8h", 0, 0.0364, 0.7412], ["F", "16j", 0.1875, 0.118, 0.0432]], "relaxed_in": "r²SCAN", "starting_structure": "a guess, made by putting other elements into another crystal's structure, and relaxing or resizing it with learned potentials"}, "values": {"filled_shells": {"Zn 3d": {"electrons_per_atom": 9.9, "centre_eV": -3.1, "lower_mark_eV": -4.7, "upper_mark_eV": -1.1}, "Sb 5s": {"electrons_per_atom": 0.6, "centre_eV": -8.42, "lower_mark_eV": -8.5, "upper_mark_eV": -7.4}, "Sb 5p": {"electrons_per_atom": 0.8, "centre_eV": -5.1, "lower_mark_eV": -6.0, "upper_mark_eV": -3.0}, "F 2p": {"electrons_per_atom": 5.6, "centre_eV": -2.99, "lower_mark_eV": -5.5, "upper_mark_eV": -1.5}}, "shares_within_0.3_eV_of_the_valence_band_top_percent": {"F 2p": 50, "Zn 3d": 45, "the rest": 5}, "shares_within_0.3_eV_of_the_conduction_band_bottom_percent": {"Sb 5s": 40, "F 2p": 27, "the rest": 32}, "shares_of_the_highest_filled_state_percent": {"F 2p": 52, "Zn 3d": 43, "the rest": 5}, "shares_of_the_lowest_empty_state_percent": {"Sb 5s": 39, "F 2p": 25, "the rest": 36}}, "ground_state": {"method": "r²SCAN", "program": "our DFT code", "energy_above_hull_meV_per_atom": 3, "magnetic_order": "none"}, "run_times": {"this_property": ["Our DFT code, r²SCAN single point with density of states (18 atoms, 5×5×5 k-mesh, 10×10×10 k-mesh for the density of states): 31 s on 16 vCPUs (AMD EPYC)."]}}